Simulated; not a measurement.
{"formula": "HfTiSn", "space_group": "P4/nmm", "property": "relaxed structure and formation energy", "method": {"name": "r²SCAN", "program": "dft", "known_error": "On alloys and other crystals with few anions or none in our tests, it missed measured formation enthalpies by 0.05 eV per atom and volumes by 1.5% on average. Its competing phases and elements may have used any of our builds. Put on one zero, their energies agreed within 0.13 meV per atom in nine of ten, but about one magnetic run in fifty ended in another state."}, "notes": ["A learned potential took the relaxation's first steps, and DFT finished it. No distortion of lower symmetry was looked for, except any that an order of spins or orbitals brings, so the crystal may be unstable against one.", "The values with spin–orbit coupling rest on a further run, with no atom moved and the spins started along c. All the others leave it out.", "The hull is built from a list of measured and predicted phases of these elements, in the same method. Most of those were relaxed by a learned potential and then loosely by DFT, which in a few left the potential's cell as it was.", "In our tests the cohesive energies of 22 transition metals missed by 0.4 eV per atom on average, and a compound carries its elements' errors in proportion.", "The states at the Fermi level are averaged over about 0.1 eV.", "The formation energy is relative to hcp Hf, ω-Ti (lower in r²SCAN than its usual form) and grey Sn.", "Our list of phases has no other structure of this formula, so none was compared.", "r²SCAN puts grey tin, the reference for Sn, about 0.1 eV per atom too far below white tin, the metal (against the real difference in Mehl et al., arXiv:2010.07168). So a metal's formation energy can be about 0.1 eV too high for each Sn atom, as our fit to measured intermetallics also finds, with a wide scatter. That changes its energy above the hull only where elemental Sn is a competing phase.", "r²SCAN can give a metal moments that are too large, or that the real one lacks, and can choose the wrong order."], "caution": "Some of these results are doubtful; see the notes after them.", "values": {"formation_energy_eV_per_atom": -0.41, "energy_above_hull_meV_per_atom": 23, "cohesive_energy_eV_per_atom": 5.18, "band_gap_eV": 0.0, "states_at_fermi_level_per_eV_per_atom": 0.49, "unenhanced_sommerfeld_coefficient_mJ_per_K2_per_mol_of_atoms": 1.16, "density_g_per_cm3": 9.28, "volume_Å3_per_atom": 20.59, "magnetic_order": "antiferromagnetic", "kind_of_order_is_decided_in_this_method": true, "net_moment_μB_per_formula_unit": 0.0, "formation_energy_with_spin_orbit_eV_per_atom": -0.412, "band_gap_with_spin_orbit_eV": 0.0, "states_at_fermi_level_with_spin_orbit_per_eV_per_atom": 0.49, "dimensions_of_bonding": 3, "is_polar": false, "nearest_neighbours_Å": {"Ti–Ti": 2.83, "Ti–Sn": 2.85, "Hf–Sn": 2.92}, "neighbours": {"Hf": "5 Sn at 2.92 Å, 4 Ti at 3.41 Å and 4 Hf at 3.58 Å", "Ti": "4 Ti at 2.83 Å, 4 Sn at 2.85 Å and 4 Hf at 3.41 Å [distorted cuboctahedron]", "Sn": "4 Ti at 2.85 Å and 5 Hf at 2.92 Å"}, "lowest_mixture_of_other_formulas": [{"formula": "Hf3Ti2Sn3", "space_group": "P6_3/mcm", "share_of_atoms": 0.762, "formation_energy_eV_per_atom": -0.482, "structure_is_by_analogy": true}, {"formula": "Ti3Sn", "space_group": "Pm-3n", "share_of_atoms": 0.191, "formation_energy_eV_per_atom": -0.344, "structure_is_by_analogy": true}, {"formula": "Hf", "share_of_atoms": 0.048}], "energy_above_that_mixture_meV_per_atom": 23}, "structure": {"origin_choice": 2, "cell": {"a": 4.001, "c": 7.717}, "sites": [["Hf", "2c", 0.25, 0.25, 0.3584], ["Ti", "2a", 0.75, 0.25, 0], ["Sn", "2c", 0.25, 0.25, 0.7365]], "relaxed_in": "r²SCAN", "before_relaxation": {"source": "a calculated one from the Alexandria database", "space_group": "P4/nmm", "origin_choice": 2, "cell": {"a": 4.014, "c": 7.689}, "sites": [["Hf", "2c", 0.25, 0.25, 0.353], ["Ti", "2a", 0.75, 0.25, 0], ["Sn", "2c", 0.25, 0.25, 0.735]]}}, "notes_on_the_results": {"notes": ["A non-collinear magnetic order, of which none was calculated, is likely to be lower.", "In its magnetic order, a distortion shifts atoms by up to 0.02 Å, which is averaged out in the structure that is given."]}, "run_times": {"relaxation_and_ground_state": ["The learned potential PET-MAD, first guess at the structure, which DFT may not use (6 atoms): 11 s on 4 vCPUs (Intel Xeon).", "r²SCAN single point, 11 runs: from 12 s (6 atoms, 294 k-points, light settings) to 60 s (6 atoms, 864 k-points, spin-polarised) on 4 vCPUs (Intel Xeon), summing to 5.7 min.", "r²SCAN single point, 6 runs (spin-polarised): from 12 s (12 atoms, 144 k-points, light settings) to 66 s (24 atoms, 216 k-points) on 16 vCPUs, summing to 3.4 min.", "r²SCAN relaxation, 2 runs (spin-polarised): 20 s (6 atoms, 294 k-points, 6 steps) and 55 s (24 atoms, 80 k-points, 5 steps) on 16 vCPUs.", "r²SCAN single point (12 atoms, 144 k-points, spin-polarised, light settings): 96 s on 4 vCPUs (Intel Xeon).", "r²SCAN single point with band energies (24 atoms, 216 k-points, bands at 84 k-points, spin-polarised): 99 s on 16 vCPUs (AMD EPYC).", "r²SCAN single point with density of states (24 atoms, 54 k-points, 432-point k-mesh for the density of states, spin-polarised): 61 s on 16 vCPUs (Intel Xeon).", "r²SCAN+SOC single point with density of states (24 atoms, 54 k-points, 432-point k-mesh for the density of states): 5.9 min on 16 vCPUs (Intel Xeon).", "Together these used 4.0 vCPU-hours."]}}